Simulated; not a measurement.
{"formula": "Hg2CdZnS4", "space_group": "I-42m", "property": "point defect", "of": {"defect": "F on S's site"}, "method": {"name": "HSE06 supercell at one k-point, with the atoms held where r²SCAN left them after a search in PBEsol, and corrected for its size", "program": "VASP 6.6.1, with our DFT code for the band gap and the permittivities, and pydefect 0.10.1 for the correction"}, "notes": ["Charges from +1 to −1 were calculated, in a supercell of 48 atoms whose images lie 10.8 Å apart. There, at one mean-value k-point, away from Γ, VASP relaxed twelve defect structures with PBEsol, and then, with r²SCAN, the best at each charge that the defect held. A relaxation stops, often at its first step in the second functional, once it is predicted to gain under 4 meV more in the first or 8 meV in the second, and that gain is counted. One that runs out of steps may have up to 50 meV left. The size correction (after Kumagai and Oba) uses a static permittivity of 12.9 to 16.5 by axis.", "VASP then ran HSE06 on three of the defect's structures and on the perfect cell, with the atoms held. Those are the states that were stable in r²SCAN or might become so, and the hybrid hasn't tested any other charge. The valence-band top is the perfect cell's highest level, moved by r²SCAN's step from its k-point to the true top, and the gap of 1.4 eV is HSE06's by our DFT code. These values leave out spin–orbit coupling, which hardly changes the ground state's gap.", "Only the nearest neighbours are listed, so longer bonds may be left out.", "A shallow level's depth isn't the hybrid's own, since the model takes its mass and permittivity from the study in r²SCAN."], "caution": "The crystal's structure or ground state is in some doubt; see the notes after the results.", "values": {"host_band_gap_eV": 1.37, "stable_charges": [1, 0], "transition_levels": [{"charges": "+1/0", "above_valence_band_eV": 1.37, "below_conduction_band_eV": 0.0, "kind": "shallow donor"}]}, "structure": {"cell": {"a": 5.783, "c": 11.514}, "sites": [["Hg", "4d", 0, 0.5, 0.25], ["Cd", "2a", 0, 0, 0], ["Zn", "2b", 0, 0, 0.5], ["S", "8i", 0.2349, 0.2349, 0.3835]], "relaxed_in": "r²SCAN", "starting_structure": "a calculated one from the Alexandria database"}, "ground_state": {"method": "r²SCAN", "program": "our DFT code", "energy_above_hull_meV_per_atom": 24, "magnetic_order": "none"}, "repeats": [{"of": "the study of a defect in HSE06", "report": ["Our DFT code repeated one HSE06 run for each charge that counts, on the structure that was picked from VASP's runs, with its own PAW files. Counting from the valence-band top, it has (+1/0) shallow, under 0.01 eV from the conduction-band bottom by a hydrogen-like model (shallow, under 0.01 eV from the conduction-band bottom by a hydrogen-like model). VASP's values are in brackets. Any hydrogen-like estimate comes from our DFT code's own mass. The gap, the step from the supercell's k-point to the true valence-band top and the permittivity weren't repeated. Our DFT code's orbitals weren't examined, so VASP's runs decide which states count. A shallow level is a hydrogen-like estimate, and the search for a deeper state wasn't repeated.", "VASP finds no acceptor level, and the states that our DFT code repeated give none."], "run_times": {"this_calculation": ["Our DFT code, HSE06 single point, 4 runs (48 atoms, 1 k-point): from 44 s (charged cell) to 95 s (spin-polarised) on 16 vCPUs (AMD EPYC), summing to 4.6 min.", "pydefect, finite-size charge corrections, 2 runs: 2 s each on 4 vCPUs (AMD EPYC).", "Our DFT code, r²SCAN single point with band energies (8 atoms, 5×5×5 k-mesh, bands at 26 k-points): 11 s on 4 vCPUs (AMD EPYC).", "Together these used 75 vCPU-minutes."]}}], "notes_on_the_results": {"notes": ["As the Fermi level rises through the gap, the defect's charge goes from +1 to 0. (+1/0) is shallow: no deeper state of its electron was found, and a hydrogen-like model with a calculated band mass of 0.12 free-electron masses binds it by under 0.01 eV. No negative state was found to be stable in the gap (though the crossing (+1/−1) lies only 0.16 eV inside the conduction band).", "Counting from the valence-band top, the study from r²SCAN's energies, in the same gap, has (+1/−1) at 1.31 eV.", "At a charge of +1, it has 1 Zn at 1.97 Å and 1 Cd at 2.26 Å, where S had 1 Zn at 2.34 Å, 1 Cd at 2.55 Å and 2 Hg at 2.56 Å (of which 2 Hg are now 3.40 to 3.45 Å away), and lies 0.5 Å off the site.", "The remaining notes are on the crystal's structure and ground state.", "Without spin–orbit coupling, a narrow gap in r²SCAN of a compound of Sb, Te, Hg or Tl can be too wide as well as too narrow."], "on_the_method": {"known_error": "Twenty donors' levels were 0.13 eV from measured ones on average, but the eight deeper than 0.1 eV were 0.3 off and the worst 1.2."}}, "run_times": {"this_property": ["Our DFT code, HSE06 single point (8 atoms, 75 k-points): 32 s on 16 vCPUs (AMD EPYC).", "Our DFT code, r²SCAN single point with band energies (8 atoms, 5×5×5 k-mesh, bands at 4 k-points): 8 s on 4 vCPUs (AMD EPYC).", "Our DFT code, r²SCAN DFPT Γ-point phonons, permittivity and Born charges with their ground state (8 atoms, 200 k-points, further k-points of its own for the field's response): 52 s on 16 vCPUs (AMD EPYC).", "pydefect, finite-size charge corrections, 13 runs: 2 to 4 s each on 4 vCPUs (AMD EPYC), summing to 40 s.", "Its runs, timed or not, include those on the perfect crystal, and the semilocal search for the defect's structures."]}}